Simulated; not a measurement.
{"formula": "KSmP2S7", "space_group": "P2_1/c", "property": "Bader charges", "method": {"name": "r²SCAN, with Bader's analysis of the density", "program": "our DFT code", "known_error": "In our tests on ten compounds of lanthanides with 4f in the core, our DFT code's charge on the lanthanide was 0.03 to 0.08 e higher than VASP's, and no other element's differed by more."}, "notes": ["Sites are numbered by element in the order of the structure's list, and are given only where an element's atoms differ by 0.05 e or more.", "A Bader charge is not an oxidation state: in a salt it's usually smaller, and in an alloy it also counts how the atoms share the space.", "Our own script averages the atoms' charges, and gives any maximum of the density on a bond between two like atoms of a non-metal or metalloid to those atoms.", "The remaining notes are on the crystal's structure and ground state.", "Sm is calculated as trivalent, with its 4f electrons held in the core, so their moment and levels are left out. Its PAW file is pslibrary's, regenerated with an added f projector that was set by agreement with VASP.", "Sm's empty 4f level may really lie below the conduction band, and narrow the gap.", "The gap in r²SCAN is usually too narrow, unless a real 4f level lies inside it."], "structure": {"cell": {"a": 9.716, "b": 12.418, "c": 9.049, "beta": 90.19}, "sites": [["K", "4e", 0.1058, 0.192, 0.1301], ["Sm", "4e", 0.3581, 0.6427, 0.6075], ["P", "4e", 0.2248, 0.6031, 0.9776], ["P", "4e", 0.3162, 0.0353, 0.8025], ["S", "4e", 0.1286, 0.7083, 0.1117], ["S", "4e", 0.1317, 0.5562, 0.7904], ["S", "4e", 0.1668, 0.5264, 0.4307], ["S", "4e", 0.2522, 0.0509, 0.5788], ["S", "4e", 0.3507, 0.1921, 0.8531], ["S", "4e", 0.409, 0.6707, 0.9257], ["S", "4e", 0.4871, 0.5576, 0.3212]], "relaxed_in": "r²SCAN", "starting_structure": "a measured one from the Crystallography Open Database"}, "values": {"mean_charges_e": {"K": 0.86, "Sm": 1.98, "P": 1.65, "S": -0.88}, "charges_of_unlike_sites_e": {"S1": -0.94, "S2": -0.92, "S3": -0.95, "S4": -0.61, "S5": -0.9, "S6": -0.91, "S7": -0.91}, "mean_basin_volumes_Å3": {"K": 22.8, "Sm": 17.8, "P": 10.0, "S": 30.3}}, "ground_state": {"method": "r²SCAN", "program": "our DFT code", "energy_above_hull_meV_per_atom": 0, "magnetic_order_without_4f_moments": "none"}, "run_times": {"this_property": ["Our DFT code, r²SCAN single point with Bader charges (44 atoms, 36 k-points): 34 s on 16 vCPUs (AMD EPYC)."]}}